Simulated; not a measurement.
{"formula": "Zr3PdCu2Al3", "space_group": "P-62m", "property": "orbital make-up of the electronic states", "method": {"name": "r²SCAN, with Löwdin's projections of the states", "program": "our DFT code", "known_error": "In our tests on 61 crystals, our DFT code and VASP agreed within 0.05 eV on a centre and 1 point on a share nine times in ten, but another choice of orbitals often changes a share by 10 to 60% of itself, and typically moves a centre by 0.1 eV, or by 0.3 for an early metal's d and 0.7 for a metal's p."}, "notes": ["Our DFT code projects the states on free atoms' orbitals, made orthogonal by Löwdin's method, and our own script averages over energy, so counts and shares are approximate.", "A shell's centre is the mean energy of the middle 80% of its filled states, over all its element's atoms, and its marks are the means around their 10% and 90% points. Its count includes its share of the bonds, so a formally empty shell has one too.", "Energies are from the Fermi level, and states are counted down to −12 eV, or −17 for Zr 4d and Al 3p. A shell may have gaps between its marks, so its centre is a mean and needn't be a level. Weight in a distant band can pull a mark far out, and the centre too.", "Densities of states are of both spins, and are converged to about 5%, except beside narrow peaks and in dips. Those at the Fermi level are averaged over about 0.1 eV, so beside a steep edge they take in its tail.", "The rest of the states lies in shells that aren't named, such as most elements' outer s, or in no orbital, as between the atoms. Most metals' empty p shells aren't projected on, so their neighbours' counts and shares take in part of that weight."], "structure": {"cell": {"a": 6.586, "c": 4.049}, "sites": [["Zr", "3f", 0.422, 0, 0], ["Pd", "1a", 0, 0, 0], ["Cu", "2d", "1/3", "2/3", 0.5], ["Al", "3g", 0.7505, 0, 0.5]], "relaxed_in": "r²SCAN", "starting_structure": "a calculated one from the Open Quantum Materials Database"}, "values": {"filled_shells": {"Zr 4d": {"electrons_per_atom": 3.1, "centre_eV": -1.89, "lower_mark_eV": -4.9, "upper_mark_eV": -0.3}, "Pd 4d": {"electrons_per_atom": 9.2, "centre_eV": -4.26, "lower_mark_eV": -5.5, "upper_mark_eV": -2.8}, "Cu 3d": {"electrons_per_atom": 9.6, "centre_eV": -3.49, "lower_mark_eV": -4.0, "upper_mark_eV": -2.7}, "Al 3p": {"electrons_per_atom": 2.5, "centre_eV": -2.79, "lower_mark_eV": -6.1, "upper_mark_eV": -0.5}}, "states_at_the_fermi_level_per_eV_per_atom": 0.44, "mean_states_per_eV_per_atom_in_ranges_from_the_fermi_level": {"−1.5 to 0 eV": 0.74, "−0.3 to 0 eV": 0.61, "0 to 0.3 eV": 0.33, "0 to 1.5 eV": 0.51}, "shares_at_the_fermi_level_percent": {"Zr 4d": 64, "Al 3p": 14, "Cu 3d": 8, "Pd 4d": 3, "the rest": 12}, "states_at_the_fermi_level_per_eV_per_atom_of_its_element": {"Zr 4d": 0.83, "Pd 4d": 0.1, "Cu 3d": 0.16, "Al 3p": 0.19}}, "ground_state": {"method": "r²SCAN", "program": "our DFT code", "energy_above_hull_meV_per_atom": 0, "magnetic_order": "none"}, "notes_on_the_results": {"notes": ["Within 1.5 eV of the Fermi level the density of states, per eV and atom and averaged over about 0.1 eV, is highest (0.96) at −0.40 eV. It stays above half of that from −1.53 to −0.03 eV, which reaches beyond those 1.5 eV. Within 1.5 eV of the Fermi level it is lowest (0.29) at +0.20 eV."]}, "run_times": {"this_property": ["Our DFT code, r²SCAN single point with density of states (9 atoms, 324 k-points, 2,304-point k-mesh for the density of states): 20 s on 16 vCPUs (AMD EPYC)."]}}